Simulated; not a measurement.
{"formula": "Sm2O2(CN2)", "space_group": "P-3m1", "property": "lattice thermal conductivity", "of": {"temperature_K": 600}, "method": {"name": "the phonons' Boltzmann equation with three-phonon, four-phonon and isotope scattering, and wave-like tunnelling between branches, on forces from r²SCAN", "program": "Our DFT code, phono3py 4.13 and FourPhonon 1.3, with our own scripts for the force constants", "known_error": "In our tests near 300 K, some in PBEsol, crystals that were too anharmonic for this method or had imaginary modes came out at 0.3 to 4 times the measured value."}, "notes": ["The crystal is taken as perfectly ordered, and any mixing of its elements on one kind of site, as in a solid solution, would usually lower the conductivity, and greatly if their masses differ widely.", "Wavevectors q are in the reciprocal axes of the conventional cell.", "Our tests of these vibrations against measurement had no crystal with a partly filled 4f shell in the core.", "The remaining notes are on the crystal's structure and ground state.", "Sm is calculated as trivalent, with its 4f electrons held in the core, so their moment and levels are left out. Its PAW file is pslibrary's, regenerated with an added f projector that was set by agreement with VASP.", "Sm's empty 4f level may really lie below the conduction band, and narrow the gap.", "The gap in r²SCAN is usually too narrow, unless a real 4f level lies inside it."], "caution": "Some of these results are doubtful; see the notes after them.", "values": {"conductivity_W_per_m_K": null}, "structure": {"cell": {"a": 3.828, "c": 8.269}, "sites": [["Sm", "2d", "1/3", "2/3", 0.3207], ["C", "1a", 0, 0, 0], ["O", "2d", "1/3", "2/3", 0.6031], ["N", "2c", 0, 0, 0.1485]], "relaxed_in": "r²SCAN", "starting_structure": "a calculated one from the Materials Project"}, "ground_state": {"method": "r²SCAN", "program": "our DFT code", "energy_above_hull_meV_per_atom": 0, "magnetic_order_without_4f_moments": "none"}, "notes_on_the_results": {"notes": ["The conductivity isn't settled, since at 600 K the calculated widths of its phonons are on average 9.1% of their frequencies, and we trust this perturbation theory only up to 8%. Without four-phonon scattering, whose calculated rates are unsure once they are so high, the mean width would be 5.4%. The fitted force constants give no imaginary phonon.", "The solution itself came to 4.05 W/(m K), as a mean over directions. That and the figures below may be far off, and count as no values. In our tests, crystals that were too anharmonic mostly came out at 0.4 to 0.9 times their measured conductivities, but CuI at 4 times. The force constants were fitted to the forces in 114 randomly displaced supercells, with Born charges found by perturbation theory in our DFT code with r²SCAN.", "By direction, the solution came to 4.60 W/(m K) in the plane of a and b, and 2.96 along c.", "The heat capacity is 2.44 MJ/(m³ K). In displacements as large as classical thermal motion's, the cubic forces are 22% of the harmonic ones. The strongest bonds set that figure, which says little of a loosely held atom. Over all the modes, most of which carry little heat, the phonons' widths are on average 9.1% of their frequencies, and would be 5.4% without four-phonon scattering. Four-phonon collisions make 23% of the scattering of those that carry the heat.", "Half of the heat is carried by phonons below 80 cm⁻¹, and nine tenths below 171, in a spectrum that reaches 2206 and whose widest gap runs from 1325 to 2034. Half is carried by free paths of over 11 nm, in modes that hold 2.9% of the heat capacity. Half is carried by phonons that are faster than 2.7 km/s, and half by those that live longer than 3.8 ps. These medians follow whichever modes still carry the heat, so more scattering can raise them.", "By frequency, in steps of 50 cm⁻¹ from zero, the shares of the heat are 25, 39, 22, 7, 1 and 1%, with 5% above 300. By branch, counted from the lowest at each wavevector, the first 6 carry 21, 26, 27, 8, 9 and 3%, and the other 15 together 7%.", "These are the 8 modes with the largest shares of the heat on this mesh of 1,575 wavevectors, each with its number of equivalent wavevectors, its frequency, speed and lifetime, and their joint share: branch 3 at q = (1/15, 0, 0), ×6, 37 cm⁻¹, 5.5 km/s, 25 ps, 6.0%; branch 3 at q = (1/15, 0, 1/7), ×6, 44 cm⁻¹, 4.7 km/s, 11 ps, 1.7%; branch 3 at q = (1/15, 1/15, 1/7), ×12, 66 cm⁻¹, 4.8 km/s, 6.4 ps, 1.7%; branch 3 at q = (0, 1/15, 1/7), ×6, 44 cm⁻¹, 4.6 km/s, 11 ps, 1.6%; branch 1 at q = (1/15, 0, 0), ×6, 11 cm⁻¹, 2.1 km/s, 46 ps, 1.6%; branch 2 at q = (1/15, 0, 0), ×6, 19 cm⁻¹, 2.8 km/s, 25 ps, 1.6%; branch 3 at q = (1/15, 1/15, 0), ×6, 64 cm⁻¹, 5.2 km/s, 9.3 ps, 1.5%; branch 2 at q = (1/15, 1/15, 1/7), ×12, 35 cm⁻¹, 3.4 km/s, 10 ps, 1.3%. The modes nearest Γ also stand for the longer waves that the mesh misses, so their shares, and those of the lowest frequencies, depend on the mesh. The four-phonon rates are sampled at random, so the lifetime and share of a mode that is scattered mostly that way can be far off.", "It would be 45% higher without four-phonon scattering, 1% higher with one isotope of each element, and 2% lower by relaxation times, which treat every collision as resisting the flow. The rise without four-phonon scattering is more than those collisions' share suggests, partly since it rests on modes with little other scattering, which are sampled coarsely. Tunnelling between modes gives 13% of it, or 0.51 W/(m K), which is left out of the shares of the heat above. Our own correction for the longest sound waves, which phono3py's mesh samples poorly, gives 6% of the conductivity. In grains of 100 nm, whose walls scatter every phonon, it is 3.45 W/(m K), or 85% as much. That includes 0.51 W/(m K) of tunnelling, which was calculated again with the walls' scattering added to the modes' widths. Of the heat in those grains, tunnelling aside, half is carried below 90 cm⁻¹ and nine tenths below 180, and the lowest three branches carry 70%. With tunnelling, the conductivity within such a grain is 3.86 W/(m K) along a, 3.86 along b and 2.63 along c. Tunnelling isn't calculated again for the mean values without four-phonon scattering and with one isotope of each element, but is held at 0.51 W/(m K).", "By the fitted force constants, the lowest optical mode at Γ is 96 cm⁻¹, moving the atoms mostly perpendicular to c, with 89% of its kinetic energy on Sm; and the lowest mode of the waves that double the cell, at A, is 16 cm⁻¹, moving the atoms mostly perpendicular to c, with 83% of its kinetic energy on Sm. Under 40 cm⁻¹ the fit can be off by tens of cm⁻¹, and can hide a weak instability. A mode can be low because its atoms are heavy, so these shares needn't show which atom is held most loosely.", "At 600 K its phonons are strongly damped. Heat then also shifts their frequencies, which is left out, and can change the value by a third or more. The 4f levels of Sm, which scatter phonons and hold heat in a real crystal, are left out.", "A separate calculation of its harmonic spectrum, by frozen waves, found no imaginary mode at its own wavevectors."]}, "run_times": {"this_property": ["Drawing of randomly displaced supercells: 2 s on 4 vCPUs (AMD EPYC).", "Our DFT code, r²SCAN single point, 118 runs: from 6 s (21 atoms, 2×2×2 k-mesh) to 20 s (35 atoms, 2×2×2 k-mesh) on 4 vCPUs (AMD EPYC), summing to 25 min.", "Our DFT code, r²SCAN DFPT permittivity and Born charges with their ground state (7 atoms, 108 k-points, 144-point k-mesh for the field's response in a reduced basis, 400-point k-mesh for the sum of the electric susceptibility): 72 s on 4 vCPUs (AMD EPYC).", "phono3py and FourPhonon, phonon Boltzmann transport with three-phonon scattering and randomly sampled four-phonon processes, after a fit of force constants to given forces (7 atoms, 1,575 three-phonon q-points): 3.5 min on 16 vCPUs (Intel Xeon).", "Together these used 2.7 vCPU-hours."]}}